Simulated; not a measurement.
{"formula": "Ca2SiO4", "space_group": "I4/mmm", "property": "doping limits", "method": {"name": "r²SCAN supercells of the charged native defects, at one k-point, corrected for their size, and set against HSE06's band edges", "program": "VASP 6.6.1, with our DFT code for the band edges and the permittivity, and pydefect 0.10.1 for the correction", "known_error": "Where two crystals' limits differed by 0.75 eV or more, the one with the lower value had reached the higher measured carrier density in 26 of 26 p-type pairs, mostly against three oxides, and 36 of 47 n-type ones, and in wide gaps the limits can be too hopeful by 0.7 eV or more."}, "notes": ["The limits are from vacancies of Ca, Si and O; interstitial Ca, Si and O; the antisites O on Ca, O on Si, Ca on O, Si on O and Si on Ca. Net charges are in brackets, with any spin. With its electrons paired, each is taken at its usual charges, or, if it has none, at growing charges of both signs, up to one that is too great for it, and beyond 4 only as far as its ions' full charges lead. Unpaired electrons are tried where one of those states has a level for them. A listed state needn't be the defect's stable one anywhere in the gap, and at a high charge may include carriers that the host traps beside it. The supercell has 63 atoms, and its images lie 9.5 Å apart. There, at one mean-value k-point, away from Γ, VASP relaxed 94 defect structures with PBEsol, and then, with r²SCAN, each defect's best at each charge that it held. A relaxation stops, often at its first step in the second functional, once it is predicted to gain under 4 meV more in the first or 8 meV in the second, and that gain is counted. One that runs out of steps may have up to 50 meV left. The size correction (after Kumagai and Oba) uses a static permittivity of 11.7 to 16.3 by axis.", "A limit is the Fermi level at which the first of these native defects costs nothing, and says nothing of whether a dopant dissolves or is shallow.", "The remaining notes are on the crystal's structure and ground state.", "The gap in r²SCAN is typically 20 to 30% too narrow, by our tests."], "caution": "Some of these results are doubtful; see the notes after them.", "structure": {"cell": {"a": 3.567, "c": 11.637}, "sites": [["Ca", "4e", 0, 0, 0.3538], ["Si", "2a", 0, 0, 0], ["O", "4c", 0, 0.5, 0], ["O", "4e", 0, 0, 0.1553]], "relaxed_in": "r²SCAN", "starting_structure": "a calculated one from the Materials Project"}, "values": {"host_band_gap_eV": 6.13, "p_type_limit_above_valence_band_eV": 0.82, "n_type_limit_below_conduction_band_eV": 1.17, "growth_for_these_limits": "the best for each doping"}, "ground_state": {"method": "r²SCAN", "program": "our DFT code", "energy_above_hull_meV_per_atom": 153, "magnetic_order": "none"}, "notes_on_the_results": {"notes": ["Aligned by the mean electrostatic potential, HSE06's valence-band top lies 0.80 eV below r²SCAN's, and its conduction-band bottom 0.41 eV above r²SCAN's, whose gap is 4.92 eV with the supercell's settings. The chemical potentials are bounded by the crystal's competing phases, calculated in our DFT code with r²SCAN at 0 K, and by O₂ at 1000 K and 1 bar, with free energies from CODATA and the NIST-JANAF tables. Any lower form of its own formula is ignored. These energies put the crystal 129 meV per atom above its competing phases of other formulas, so it is taken as level with them, which narrows the chemical potentials' range or fixes them. No growth is in equilibrium with so unstable a crystal. Its own atoms' chemical potentials are on average 0.13 eV higher than those that are used, and one element's may be many times that, which could shift a limit either way.", "p-type limit: 0.82 eV, counted from the valence-band top into the gap. With the Fermi level there, the O vacancy (2+) costs nothing. This is with chemical potentials, counted from the elements at 0 K, of −5.36 eV for Ca, −7.99 eV for Si and −1.10 eV for O, in equilibrium with O₂ gas at 1000 K and 1 bar, solid Ca₃SiO₅ from the Materials Project and solid Ca₈Si₅O₁₈ from the Materials Project.", "In that growth, with the Fermi level at the valence-band top, the formation energies, in the order in which the donors would pin it, are −1.64 eV for the O vacancy (2+), 1.97 eV for Si on O (6+), 2.08 eV for interstitial Si (4+), 2.67 eV for Ca on O (4+), 4.43 eV for Si on O (5+, spin 1/2), 2.49 eV for Si on Ca (2+), 1.66 eV for the O vacancy (+, spin 1/2), 3.65 eV for interstitial Ca (2+), 5.77 eV for Ca on O (3+, spin 1/2), 8.00 eV for Si on O (4+), 10.59 eV for Si on O (3+, spin 1/2), 9.08 eV for Ca on O (2+), 6.16 eV for Si on Ca (+, spin 1/2), 12.85 eV for Si on O (2+), 8.88 eV for interstitial Ca (+, spin 1/2), 14.30 eV for Ca on O (+, spin 1/2) and 16.01 eV for Si on O (+, spin 1/2). Around the O vacancy (2+), its 2 nearest Si (at first 1.78 Å away) move about 0.15 Å outwards.", "n-type limit: 1.17 eV, counted from the conduction-band bottom into the gap. With the Fermi level there, the Ca vacancy (2−) costs nothing. This is with chemical potentials, counted from the elements at 0 K, of −1.37 eV for Ca, 0.00 eV for Si and −5.10 eV for O, in equilibrium with elemental Si, solid Ca₃SiO₅ from the Materials Project and solid Ca₈Si₅O₁₈ from the Materials Project.", "In that growth, with the Fermi level at the conduction-band bottom, the formation energies, in the order in which the acceptors would pin it, are −2.34 eV for the Ca vacancy (2−), −4.62 eV for the Si vacancy (4−), −2.32 eV for O on Si (6−), −0.64 eV for the Si vacancy (3−, spin 1/2), −0.16 eV for O on Si (5−, spin 1/2), 0.76 eV for O on Ca (4−), 1.79 eV for O on Si (4−), 0.94 eV for interstitial O (2−), 2.29 eV for O on Ca (3−, spin 1/2), 3.04 eV for Si on O (2−), 5.24 eV for O on Si (3−, spin 1/2), 4.08 eV for O on Ca (2−), 11.51 eV for Ca on O (4−, spin 1), 11.01 eV for Ca on O (3−, spin 1/2), 3.91 eV for interstitial O (−, spin 1/2), 4.55 eV for Si on O (−, spin 1/2), 9.59 eV for O on Si (2−, spin 1), 10.79 eV for Ca on O (2−), 8.11 eV for O on Ca (−, spin 1/2), 10.77 eV for Ca on O (−, spin 1/2) and 15.07 eV for O on Si (−, spin 1/2). Where a defect costs more at a greater charge, by these energies it never takes that charge with the Fermi level in the gap. Around the Ca vacancy (2−), its 9 nearest O (at first 2.31 to 2.52 Å away) move about 0.1 Å outwards.", "HSE06 often falls short in a gap this wide. DD-RSH-CAM, a hybrid whose exact exchange follows the crystal's screening in r²SCAN, puts the band edges 7.9 eV apart, by our DFT code and without spin–orbit coupling. In oxides that is often 0.5 eV or more too wide. With its edges in place of HSE06's, the same defects would give a p-type limit of 1.94 eV and an n-type limit of 1.85 eV. In our tests on four oxides and nitrides, published n-type limits lay within about 0.2 eV of DD-RSH-CAM's, and three p-type ones between the two hybrids'.", "O on Ca (2+), O on Ca (+), O on Si (2+), O on Si (+) and the Ca vacancy (−) are left out, since each doesn't hold that charge here, and takes electrons from the valence band or from distant atoms. Si on O (4−) and Si on O (3−) are left out, since each doesn't hold that charge here, and gives electrons to the conduction band or to distant atoms. Whether a defect holds a charge was tested only in PBEsol or r²SCAN, so a state that is left out might be held with the Fermi level between r²SCAN's band edge and HSE06's. One of the runs for O on Si (2−, spin 1) gave no usable energy, so a cheaper form may have been missed.", "The remaining notes are on the crystal's structure and ground state.", "The crystal lies 153 meV per atom above another structure of this formula, a measured one (COD 9014595) in space group Pnma."]}, "run_times": {"this_property": ["Our DFT code, r²SCAN single point (7 atoms, 147 k-points): 5 s on 4 vCPUs (AMD EPYC).", "Our DFT code, HSE06 single point with band energies (7 atoms, 64 k-points, bands at 2 k-points): 86 s on 16 vCPUs (AMD EPYC).", "Our DFT code, r²SCAN single point with band energies (7 atoms, 243 k-points, bands at 4 k-points): 5 s on 4 vCPUs (AMD EPYC).", "Our DFT code, r²SCAN DFPT Γ-point phonons, permittivity and Born charges with their ground state (7 atoms, 147 k-points, further k-points of its own for the field's response): 17 s on 4 vCPUs (AMD EPYC).", "pydefect, finite-size charge corrections, 134 runs: 1 to 3 s each on 4 vCPUs, summing to 4.6 min.", "Our DFT code, r²SCAN DFPT permittivity and Born charges with their ground state (7 atoms, 147 k-points, further k-points of its own for the field's response): 8 s on 4 vCPUs (AMD EPYC).", "Our DFT code, RPA@r²SCAN dielectric matrix at one q-point with its ground state (7 atoms, 9 k-points, 664 empty bands, 150 eV screening cutoff): 6 s on 4 vCPUs (AMD EPYC).", "Our DFT code, DD-RSH-CAM single point (7 atoms, 64 k-points): 82 s on 16 vCPUs (AMD EPYC).", "Our DFT code, DD-RSH-CAM's screened stand-in single point with band energies (7 atoms, 64 k-points, bands at 2 k-points): 1.8 min on 16 vCPUs (AMD EPYC).", "Its runs, timed or not, include those on the perfect crystal, and any on an element, but not those behind its hull of competing phases."]}}